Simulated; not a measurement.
{"formula": "PuGa", "space_group": "Immm", "property": "relaxed structure and formation energy", "method": {"name": "r²SCAN", "program": "dft", "known_error": "On compounds of Pa to Cm in our tests, with or without rVV10, it missed over 50 measured formation enthalpies by 0.07 to 0.08 eV per atom and 147 volumes by 2.2% on average."}, "notes": ["A learned potential took the relaxation's first steps, and DFT finished it. No distortion of lower symmetry was looked for, except any that an order of spins or orbitals brings, so the crystal may be unstable against one.", "The values with spin–orbit coupling rest on a further run, with no atom moved and the spins started along c. All the others leave it out. With Pa to Cm we haven't tested the coupling's effect on the formation energy against measurement, and it can differ much between functionals and between programs.", "The hull is built from a list of measured and predicted phases of these elements, in the same method. Most of those were relaxed by a learned potential and then loosely by DFT, which in a few left the potential's cell as it was.", "In our tests the cohesive energies of Th to Cm missed by up to 1 eV per atom.", "The density takes Pu's mass number as 244.", "The states at the Fermi level are averaged over about 0.1 eV.", "A label such as Pu1 counts that element's sites, in the structure's order.", "A partly filled 5f shell has several states in r²SCAN, and a calculation can end in one that is up to 0.1 eV per atom above the lowest, with another gap and another ranking of the magnetic orders. In our tests, r²SCAN's volumes for metals with moments on plutonium ran from 6% too small to 10% too large. An order of the 5f electrons can distort a crystal far more here than it really does: in our tests it strained a cubic one by 3.5%.", "The moments on plutonium are the spins alone, without the orbital moment, which opposes the spin and is usually as large or larger. The real moments on plutonium, and their order, may be quite different, and in many such metals they vanish. With five 5f electrons plutonium's real moment is about 1 μB at most, and with six it is zero, so a larger spin here doesn't mean a larger real moment.", "Plutonium has no stable isotope, so this crystal is radioactive.", "DFT can miss strong correlation in the 5f bands of plutonium, so the real states at the Fermi level may be quite different.", "r²SCAN can give a metal moments that are too large, or that the real one lacks, and can choose the wrong order."], "caution": "Some of these results are doubtful; see the notes after them.", "values": {"formation_energy_eV_per_atom": -0.51, "energy_above_hull_meV_per_atom": 0, "cohesive_energy_eV_per_atom": 3.55, "band_gap_eV": 0.0, "states_at_fermi_level_per_eV_per_atom": 1.24, "unenhanced_sommerfeld_coefficient_mJ_per_K2_per_mol_of_atoms": 2.93, "density_g_per_cm3": 11.71, "volume_Å3_per_atom": 22.25, "magnetic_order": "ferromagnetic", "kind_of_order_is_decided_in_this_method": false, "net_moment_μB_per_formula_unit": 5.48, "formation_energy_with_spin_orbit_eV_per_atom": -0.491, "band_gap_with_spin_orbit_eV": 0.0, "states_at_fermi_level_with_spin_orbit_per_eV_per_atom": 1.45, "dimensions_of_bonding": 3, "is_polar": false, "nearest_neighbours_Å": {"Ga–Ga": 2.64, "Pu–Ga": 3.14}, "neighbours": {"Pu1": "8 Ga (4 at 3.16 and 4 at 3.20 Å) and 5 Pu (2 at 3.19, 1 at 3.23 and 2 at 3.43 Å)", "Pu2": "8 Ga (4 at 3.14 and 4 at 3.15 Å) and 4 Pu (2 at 3.19 and 2 at 3.43 Å) [distorted cuboctahedron]", "Ga": "2 Ga at 2.64 and 2.67 Å (90° apart) and 8 Pu at 3.14 to 3.20 Å"}, "lowest_mixture_of_other_formulas": [{"formula": "PuGa2", "space_group": "P6/mmm", "share_of_atoms": 0.6, "formation_energy_eV_per_atom": -0.542, "structure_is_from": "the Materials Project"}, {"formula": "Pu3Ga", "space_group": "Pm-3m", "share_of_atoms": 0.4, "formation_energy_eV_per_atom": -0.416, "structure_is_from": "the Materials Project"}], "energy_above_that_mixture_meV_per_atom": -18}, "structure": {"cell": {"a": 6.341, "b": 6.755, "c": 8.311}, "sites": [["Pu", "4i", 0, 0, 0.1943], ["Pu", "4j", 0.5, 0, 0.2373], ["Ga", "8n", 0.2892, 0.3049, 0]], "relaxed_in": "r²SCAN", "before_relaxation": {"source": "a measured one from the Crystallography Open Database", "space_group": "I4/mmm", "cell": {"a": 6.641, "c": 8.069}, "sites": [["Pu", "4d", 0, 0.5, 0.25], ["Pu", "4e", 0, 0, 0.19], ["Ga", "8h", 0.3, 0.3, 0]]}}, "measured": ["Measured at an unlisted temperature, in space group I4/mmm: a = 6.641 Å and c = 8.069 Å (Chebotarev et al., Plutonium and other Actinides, Proc. Int. Conf., Baden Baden 1975, 37, 1976; COD 1523395). The relaxed volume is the same. The relaxed crystal is less symmetric than the measured one: its cell's shape differs by strains of up to 4.6%, and its atoms are displaced by up to 0.10 Å."], "notes_on_the_results": {"notes": ["The crystal's relaxation began in space group I4/mmm with 8 atoms in the primitive cell, and didn't keep that symmetry.", "The formation energy is relative to distorted δ-Pu (not its usual form, antiferromagnetic in r²SCAN, unlike the real metal) and α-Ga.", "Another structure of this formula, a measured one (COD 1523395) in space group I4/mmm, lies 13 meV per atom above the crystal.", "The magnetic order is undecided, since the lowest states are too close to rank with confidence.", "Spin–orbit coupling's change in the states at the Fermi level is so large that it may come from a sharp peak in the density of states, and is then unreliable."]}, "run_times": {"relaxation_and_ground_state": ["r²SCAN single point, 10 runs (8 atoms, spin-polarised): from 46 s (75 k-points) to 3.9 min (7×7×7 k-mesh, light settings) on 4 vCPUs (AMD EPYC), summing to 21 min.", "r²SCAN single point, 18 runs (spin-polarised): from 51 s to 6.5 min (both of those: 16 atoms, 144 k-points, light settings) on 16 vCPUs (AMD EPYC), summing to 46 min.", "r²SCAN single point (32 atoms, 96 k-points, spin-polarised, light settings): 5.4 min on 32 vCPUs (AMD EPYC).", "r²SCAN relaxation, 3 runs (spin-polarised): from 81 s (8 atoms, 6×6×6 k-mesh, 8 steps) to 5.9 min (16 atoms, 120 k-points, 6 steps) on 16 vCPUs (AMD EPYC), summing to 10 min.", "r²SCAN single point with band energies (8 atoms, 8×8×8 k-mesh, bands at 188 k-points, spin-polarised): 94 s on 16 vCPUs (AMD EPYC).", "r²SCAN single point with density of states (8 atoms, 5×5×5 k-mesh, 10×10×10 k-mesh for the density of states, spin-polarised): 37 s on 16 vCPUs (AMD EPYC).", "r²SCAN+SOC single point with density of states (8 atoms, 5×5×5 k-mesh, 10×10×10 k-mesh for the density of states): 3.6 min on 16 vCPUs (AMD EPYC).", "Together these used 21 vCPU-hours."]}}